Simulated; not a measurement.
{"formula": "ZnGa2Se2S2", "space_group": "C2", "property": "Seebeck coefficient against doping and temperature", "of": {"carriers": "electrons"}, "method": {"name": "Boltzmann equation at a constant relaxation time, on HSE06's bands with spin–orbit coupling, as our own script fitted them to its levels and r²SCAN's", "program": "The DFT code and BoltzTraP2 26.3.1", "known_error": "In our only tests with gaps over 1 eV in r²SCAN, on three oxides and TiCoSb, whose gaps reach 2.2 eV, it fell short of all 14 measured coefficients, typically by a third."}, "notes": ["BoltzTraP2 interpolated the bands from 386 k-points that symmetry leaves distinct, and misses further points near the edges by about 1 meV.", "Each mass is that of one parabolic band with as many electrons and the same conductivity or Seebeck coefficient.", "The values without an axis are for grains of all orientations side by side. In so low a symmetry the axes are the conductivity's principal ones, which are found anew at each doping and temperature.", "While one sign of carrier conducts, the coefficient depends on how the relaxation time changes with energy, and not on its length. The second set of values has scattering in proportion to the density of states, which in doped crystals missed measurements by more, nearly always falling short, and sometimes had the wrong sign.", "Doping only moves the Fermi level in the static crystal's bands, which is crude at 10²¹ per cm³. Phonon drag and polarons are left out, and whether the crystal can be so doped or so heated isn't calculated.", "The remaining notes are on the crystal's structure and ground state.", "The gap in r²SCAN is typically 20 to 30% too narrow, by our tests."], "caution": "Some of these results are doubtful; see the notes after them.", "values": {"net_doping_per_cm3": [1e+18, 1e+19, 1e+20, 1e+21], "seebeck_coefficient_microvolt_per_K": {"300 K": [-293, -121, -33, null], "600 K": [-384, -197, -71, null], "900 K": [-445, -254, -112, null]}, "seebeck_coefficient_with_scattering_by_density_of_states_microvolt_per_K": {"300 K": [-243, -82, -9, null], "600 K": [-329, -145, -18, null], "900 K": [-380, -189, -35, null]}, "seebeck_coefficient_by_axis_microvolt_per_K": {"best conducting": {"300 K": [-294, -121, -34, null], "600 K": [-386, -198, -75, null], "900 K": [-448, -257, -118, null]}, "second": {"300 K": [-293, -121, -32, null], "600 K": [-384, -196, -68, null], "900 K": [-443, -252, -109, null]}, "third": {"300 K": [-292, -120, -33, null], "600 K": [-384, -196, -70, null], "900 K": [-444, -252, -109, null]}}, "conductivity_over_relaxation_time_1e18_per_ohm_m_s": {"300 K": [0.13, 1.2, 9.8, null], "600 K": [0.12, 1.2, 9.5, null], "900 K": [0.11, 1.1, 9.1, null]}, "conductivity_over_relaxation_time_by_axis_1e18_per_ohm_m_s": {"best conducting": {"300 K": [0.14, 1.4, 11, null], "600 K": [0.13, 1.3, 11, null], "900 K": [0.12, 1.2, 10, null]}, "second": {"300 K": [0.14, 1.3, 10, null], "600 K": [0.13, 1.2, 9.8, null], "900 K": [0.12, 1.1, 9.3, null]}, "third": {"300 K": [0.11, 1.1, 8.4, null], "600 K": [0.11, 1.0, 8.2, null], "900 K": [0.097, 0.95, 7.8, null]}}, "fermi_level_above_the_conduction_band_bottom_eV": {"300 K": [-0.02, 0.07, 0.32, null], "600 K": [-0.1, 0.04, 0.31, null], "900 K": [-0.2, -0.01, 0.28, null]}, "conductivity_mass_in_electron_masses": {"300 K": [0.22, 0.23, 0.29, null], "600 K": [0.23, 0.24, 0.3, null], "900 K": [0.25, 0.26, 0.31, null]}, "seebeck_mass_in_electron_masses": {"300 K": [0.21, 0.21, 0.24, null], "600 K": [0.21, 0.22, 0.26, null], "900 K": [0.23, 0.23, 0.3, null]}, "highest_power_factor_over_relaxation_time_1e10_W_per_m_K2_s": {"300 K": 2.0, "600 K": 8.1, "900 K": 19}, "doping_at_that_power_factor_per_cm3": {"300 K": 3e+20, "600 K": 3e+20, "900 K": 3e+20}, "seebeck_coefficient_at_that_power_factor_microvolt_per_K": {"300 K": -30, "600 K": -61, "900 K": -88}, "with_a_coefficient_of_at_least_100_microvolt_per_K": {"highest_power_factor_over_relaxation_time_1e10_W_per_m_K2_s": {"300 K": 1.8, "600 K": 5.0, "900 K": 13}, "doping_at_that_power_factor_per_cm3": {"300 K": 8e+18, "600 K": 3e+19, "900 K": 2e+20}, "seebeck_coefficient_at_that_power_factor_microvolt_per_K": {"300 K": -133, "600 K": -133, "900 K": -100}}, "gap_of_these_bands_eV": 2.8}, "structure": {"cell": {"a": 7.623, "b": 10.638, "c": 5.431, "beta": 134.11}, "sites": [["Zn", "2a", 0, 0, 0], ["Ga", "2a", 0, 0.4975, 0], ["Ga", "2b", 0, 0.7401, 0.5], ["Se", "4c", 0.2324, 0.3619, 0.4951], ["S", "4c", 0.2434, 0.6241, -0.0026]], "relaxed_in": "r²SCAN", "starting_structure": "a calculated one from the Open Quantum Materials Database"}, "ground_state": {"method": "r²SCAN", "program": "dft", "energy_above_hull_meV_per_atom": 6, "magnetic_order": "none"}, "notes_on_the_results": {"notes": ["The bands are r²SCAN's, corrected by a fit to HSE06's own levels at 48 k-points. Near the edges the fit misses a point that is left out of it by about 2 meV, on average.", "The bands have a gap of 2.80 eV, against a gap of 2.28 eV in r²SCAN with spin–orbit coupling.", "Within 0.3 eV of their bottom, the conduction bands have minima at Γ (one valley).", "A null Seebeck coefficient at one doping is where the Fermi level would lie over 0.5 eV beyond the gap, which wasn't calculated.", "The highest power factor is sought among the dopings of 10¹⁷ to 10²¹ per cm³ that give the coefficient the carriers' own sign, and leave the Fermi level within 0.5 eV of the gap. At 300, 600 and 900 K it is still rising at one of those limits. At 300, 600 and 900 K its coefficient is under 100 μV/K in size, so the carriers' own conduction of heat would leave a poor thermoelectric."]}, "run_times": {"this_property": ["r²SCAN+SOC single point with band energies, 7 runs (7 atoms, 75 k-points): from 5 s (bands at 5 k-points) to 44 s (bands at 127 k-points) on 16 vCPUs, summing to 2.6 min.", "Gaussian-process model of a hybrid's correction to the bands, 3 runs: 2 to 3 s each on 4 vCPUs (AMD EPYC), summing to 7 s.", "HSE06+SOC single point with band energies, 2 runs (7 atoms, 36 k-points, light settings): 74 s (bands at 15 k-points) and 4.0 min (bands at 19 k-points) on 16 vCPUs (Intel Xeon).", "BoltzTraP2, band interpolation and Boltzmann transport (7 atoms, 12 bands, 386 irreducible k-points): 38 s on 4 vCPUs (AMD EPYC).", "BoltzTraP2, band interpolation and search for valleys (7 atoms, 12 bands, 386 irreducible k-points): 36 s on 4 vCPUs (AMD EPYC).", "Together these used 2.2 vCPU-hours."]}}